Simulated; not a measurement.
{"formula": "CdSb4Se7", "space_group": "P-3m1", "property": "Mössbauer parameters", "of": {"nucleus": "121Sb"}, "method": {"name": "r²SCAN+rVV10", "program": "dft", "known_error": "In our tests its isomer shifts missed 16 measured ones by 0.5 mm/s on average, and its quadrupole couplings missed 83 measured ones of various elements, three of them Sb's, by 10% in the median."}, "notes": ["The parameters are for atoms at rest. Velocities are for the γ ray of 37.13 keV. The coupling is eQVzz, for the ground level's tabulated quadrupole moment Q of −543 mb (Stone, IAEA, INDC(NDS)-0833, 2021). A site's number counts its element's sites in the structure's order.", "The isomer shift is against InSb, from the density at the nucleus by a straight line that is fitted to the measured shifts of 16 sites. In our tests that line put InSb itself at +0.47 mm/s, and not at zero. How well it ranks similar crystals hasn't been tested.", "Spin–orbit coupling is left out, which can move the gradients at and beside Sb. In our tests it moved some heavy elements' by next to nothing, and Bi's in Bi₂Se₃ by over half.", "The remaining notes are on the crystal's structure and ground state.", "The ground state's two gaps alone don't show whether spin–orbit coupling has inverted the bands."], "caution": "The crystal's structure or ground state is in some doubt; see the notes after the results.", "values": {"sites": {"Sb1": {"isomer_shift_mm_per_s": -7.41, "quadrupole_coupling_mm_per_s": 0.53, "Vzz_1e21_V_per_m2": -1.21, "asymmetry": 0, "Vzz_axis": "along c"}, "Sb2": {"isomer_shift_mm_per_s": -7.26, "quadrupole_coupling_mm_per_s": 0.44, "Vzz_1e21_V_per_m2": -0.99, "asymmetry": 0, "Vzz_axis": "along c"}}, "mean_isomer_shift_mm_per_s": -7.33}, "structure": {"cell": {"a": 4.044, "c": 22.407}, "sites": [["Cd", "1a", 0, 0, 0], ["Sb", "2d", "1/3", "2/3", 0.155], ["Sb", "2d", "1/3", "2/3", 0.4165], ["Se", "1b", 0, 0, 0.5], ["Se", "2c", 0, 0, 0.2225], ["Se", "2d", "1/3", "2/3", 0.6521], ["Se", "2d", "1/3", "2/3", 0.9298]], "relaxed_in": "r²SCAN+rVV10", "starting_structure": "a calculated one, made by putting other elements into a structure from the Materials Project or the Crystallography Open Database and relaxing it with the learned potential PET-OMat"}, "ground_state": {"method": "r²SCAN+rVV10", "program": "dft", "energy_above_hull_meV_per_atom": 20, "magnetic_order": "none"}, "notes_on_the_results": {"notes": ["By Löwdin's projections, Sb1's valence shell holds 1.94 s and 2.45 p electrons, of which the p orbital along the axis of Vzz holds 0.82 electrons, and the two across it 0.81 each on average; Sb2's valence shell holds 1.93 s and 2.48 p electrons, of which the p orbital along the axis of Vzz holds 0.83 electrons, and the two across it 0.82 each on average. These counts move charge from anions to cations, so they compare only between sites with like neighbours, and to about 0.03 electron. In our tests an imbalance of under 0.2 electron followed the gradient poorly. In a few test crystals an s electron was worth about −19 mm/s of shift, and a p electron +1.", "The remaining notes are on the crystal's structure and ground state.", "In r²SCAN+rVV10, a gap as narrow as this crystal's is often half the real one, or less."]}, "run_times": {"this_property": ["r²SCAN+rVV10 single point with electric field gradients (12 atoms, 162 k-points): 31 s on 4 vCPUs (Intel Xeon).", "r²SCAN+rVV10 single point (12 atoms, 162 k-points): 62 s on 4 vCPUs (Intel Xeon).", "Together these used 6.2 vCPU-minutes."]}}